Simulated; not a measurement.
{"formula": "K4HgNp3O12", "space_group": "Im-3m", "property": "Mössbauer parameters", "of": {"nucleus": "237Np"}, "method": {"name": "r²SCAN", "program": "dft", "known_error": "In our tests its isomer shifts missed 6 measured ones by 6 mm/s on average, of a range of 92."}, "notes": ["The parameters are for atoms at rest. They are calculated with harder PAW data than usual. Velocities are for the γ ray of 59.54 keV. They are calculated without the U, on the structure and in the magnetic order that r²SCAN+U gave. The coupling is eQVzz, for the ground level's tabulated quadrupole moment Q of +3886 mb (Stone, IAEA, INDC(NDS)-0833, 2021).", "The isomer shift is against NpAl₂, from the density at the nucleus by a straight line that is fitted to the measured shifts of 6 sites. So few sites, of which only one is in a metal, make the known error itself unsure. The one of Np(VI) was missed by 16 mm/s when it was left out of the fit. We haven't compared this nucleus's calculated couplings with measured ones.", "Spin–orbit coupling is left out, which can move the gradients at and beside Hg and Np. In our tests it moved some heavy elements' by next to nothing, and Bi's in Bi₂Se₃ by over half.", "The gradients are those of the magnetic state, whose order, uneven filling of the orbitals or slight distortion can give a site a gradient or an asymmetry that the structure's symmetry forbids.", "The line was fitted to shifts from −57 to +35 mm/s, so one outside that range may be further off.", "The remaining notes are on the crystal's structure and ground state.", "The ground state's moments on neptunium are the spins alone, without the orbital moments that spin–orbit coupling brings. The real moments on neptunium, and their order, may be quite different, or they may vanish.", "With spin–orbit coupling a gap in r²SCAN+U is usually too narrow, so it needn't be nearer the real one than the gap without.", "r²SCAN+U can choose the wrong magnetic order, or give one to a crystal that really has none."], "caution": "The crystal's structure or ground state is in some doubt; see the notes after the results.", "structure": {"cell": {"a": 8.545}, "sites": [["K", "8c", 0.25, 0.25, 0.25], ["Hg", "2a", 0, 0, 0], ["Np", "6b", 0, 0.5, 0.5], ["O", "12d", 0.25, 0, 0.5], ["O", "12e", 0.2747, 0, 0]], "relaxed_in": "r²SCAN+U (U = 1 eV on Np)", "starting_structure": "a calculated one from the Alexandria database"}, "values": {"sites": {"Np": {"isomer_shift_mm_per_s": -60, "quadrupole_coupling_mm_per_s": null}}}, "ground_state": {"method": "r²SCAN+U", "program": "dft", "energy_above_hull_meV_per_atom": 10, "magnetic_order": "antiferromagnetic"}, "notes_on_the_results": {"notes": ["At Np the calculation gives a quadrupole coupling eQVzz of +81.88 mm/s, from Vzz = +41.8 along ⟨100⟩ (towards a neighbouring O) and η = 0, with Vzz in 10²¹ V/m².", "No quadrupole coupling is given as a value, since the f shell may be partly filled, and this calculation can't be relied on for which of its orbitals are filled.", "No hyperfine field is given, since at Np it usually comes mostly from the 5f electrons' orbital moment, which needs spin–orbit coupling.", "The remaining notes are on the crystal's structure and ground state.", "The electrons with a U may settle in several states, and this is the lowest that a search found in this cell.", "The ground state's band edges weren't searched for again with spin–orbit coupling, so its gap with that may be too wide."]}, "run_times": {"this_property": ["r²SCAN single point (40 atoms, 3×3×3 k-mesh, spin-polarised): 88 s on 4 vCPUs (Intel Xeon).", "r²SCAN single point (40 atoms, 54 k-points, spin-polarised): 59 s on 16 vCPUs (Intel Xeon).", "r²SCAN single point with electric field gradients (40 atoms, 54 k-points, spin-polarised, 800 eV cutoff): 73 s on 16 vCPUs (Intel Xeon).", "Together these used 41 vCPU-minutes."]}}